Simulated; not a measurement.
{"formula": "KAg2SnF8", "space_group": "P2/m", "property": "Mössbauer parameters", "of": {"nucleus": "119Sn"}, "method": {"name": "r²SCAN", "program": "dft", "known_error": "In our tests its isomer shifts missed 27 measured ones by 0.12 mm/s on average, and its splittings were typically a quarter off, and too large for tin(II)."}, "notes": ["The parameters are for atoms at rest. Velocities are for the γ ray of 23.87 keV. The splitting has the sign of eQVzz, for the excited level's tabulated quadrupole moment Q of −132 mb (Stone, IAEA, INDC(NDS)-0833, 2021).", "The hyperfine field rests on the calculated magnetic order, leaves out its orbital and dipolar parts, and isn't given as a value. At Sb in Pd₂MnSb it was 15% too large (Phys. Rev. C 13, OSTI 7362589).", "The isomer shift is against CaSnO₃ or SnO₂, from the density at the nucleus by a straight line that is fitted to the measured shifts of 27 sites. How well it ranks similar crystals hasn't been tested.", "Spin–orbit coupling is left out, which can move the gradients at and beside Sn. In our tests it moved some heavy elements' by next to nothing, and Bi's in Bi₂Se₃ by over half.", "The gradients are those of the magnetic state, whose order, uneven filling of the orbitals or slight distortion can give a site a gradient or an asymmetry that the structure's symmetry forbids.", "The remaining notes are on the crystal's structure and ground state.", "r²SCAN can choose the wrong magnetic order, or give one to a crystal that really has none."], "caution": "The crystal's structure or ground state is in some doubt; see the notes after the results.", "values": {"sites": {"Sn": {"isomer_shift_mm_per_s": -0.23, "quadrupole_splitting_mm_per_s": -0.62, "Vzz_1e21_V_per_m2": 7.38, "asymmetry": 0.25, "Vzz_axis": "at 76° to its shortest bond (to F)", "contact_hyperfine_field_T": null}}}, "structure": {"cell": {"a": 4.713, "b": 7.443, "c": 5.321, "beta": 96.01}, "sites": [["K", "1a", 0, 0, 0], ["Ag", "2l", 0.5, 0.2415, 0.5], ["Sn", "1b", 0, 0.5, 0], ["F", "2m", 0.4946, 0, 0.2658], ["F", "2n", 0.3607, 0.5, 0.2376], ["F", "4o", 0.1295, 0.3083, 0.7849]], "relaxed_in": "r²SCAN", "starting_structure": "a calculated one from the Alexandria database"}, "ground_state": {"method": "r²SCAN", "program": "dft", "energy_above_hull_meV_per_atom": 54, "magnetic_order": "antiferromagnetic"}, "notes_on_the_results": {"notes": ["At Sn the calculation gives a contact hyperfine field of zero.", "By Löwdin's projections, Sn's valence shell holds 0.72 s and 1.22 p electrons, of which the p orbital along the axis of Vzz holds 0.40 electrons, and the two across it 0.41 each on average. These counts move charge from anions to cations, so they compare only between sites with like neighbours, and to about 0.03 electron. In our tests an imbalance of under 0.2 electron followed the gradient poorly. In a few test crystals an s electron was worth about +3.6 mm/s of shift, and a p electron −0.4.", "The remaining notes are on the crystal's structure and ground state.", "Where a spin is spread over several atoms, as here, the gap in r²SCAN was typically about half of HSE06's in our tests."]}, "run_times": {"this_property": ["r²SCAN single point with electric field gradients (24 atoms, 120 k-points, spin-polarised): 35 s on 16 vCPUs (Intel Xeon).", "r²SCAN single point (24 atoms, 120 k-points, spin-polarised): 61 s on 16 vCPUs (Intel Xeon).", "Together these used 26 vCPU-minutes."]}}